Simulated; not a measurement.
{"formula": "TaCr2", "space_group": "Fd-3m", "property": "relaxed structure and formation energy", "method": {"name": "r²SCAN", "program": "dft", "known_error": "On alloys and other crystals with few anions or none in our tests, it missed measured formation enthalpies by 0.05 eV per atom and volumes by 1.5% on average."}, "notes": ["A learned potential took the relaxation's first steps, and DFT finished it. No distortion of lower symmetry was looked for, except any that an order of spins or orbitals brings, so the crystal may be unstable against one.", "The values with spin–orbit coupling rest on a further run, with no atom moved. All the others leave it out.", "The hull is built from a list of measured and predicted phases of these elements, in the same method. Most of those were relaxed by a learned potential and then loosely by DFT, which in a few left the potential's cell as it was.", "In our tests the cohesive energies of 22 transition metals missed by 0.4 eV per atom on average, and a compound carries its elements' errors in proportion.", "The states at the Fermi level are averaged over about 0.1 eV.", "The formation energy is relative to bcc Ta and antiferromagnetic bcc Cr.", "r²SCAN puts the magnetic metals Cr, Fe and Co too low in energy beside many of their compounds, so one that has been made can seem unstable, most of all where that element is among its competing phases. In our tests, the formation energies of CoSb, Co₂P, Zr₂Co, HfCo₂, FeGe, FeSi and Cr₃Si lay about 0.1 to 0.2 eV per atom above measured ones, but those of Pt's alloys with Cr or Fe (CrPt₃, FePt, FePt₃ and Fe₃Pt) lay about as far below."], "values": {"formation_energy_eV_per_atom": 0.057, "energy_above_hull_meV_per_atom": 60, "cohesive_energy_eV_per_atom": 4.92, "band_gap_eV": 0.0, "states_at_fermi_level_per_eV_per_atom": 0.82, "unenhanced_sommerfeld_coefficient_mJ_per_K2_per_mol_of_atoms": 1.93, "density_g_per_cm3": 11.56, "volume_Å3_per_atom": 13.65, "magnetic_order": "none", "formation_energy_with_spin_orbit_eV_per_atom": 0.052, "band_gap_with_spin_orbit_eV": 0.0, "states_at_fermi_level_with_spin_orbit_per_eV_per_atom": 0.85, "dimensions_of_bonding": 3, "is_polar": false, "nearest_neighbours_Å": {"Cr–Cr": 2.44, "Ta–Cr": 2.86}, "neighbours": {"Ta": "12 Cr at 2.86 Å and 4 Ta at 2.98 Å", "Cr": "6 Cr at 2.44 Å and 6 Ta at 2.86 Å [icosahedron]"}, "lowest_mixture_of_other_formulas": [{"formula": "Cr", "share_of_atoms": 0.667}, {"formula": "Ta", "space_group": "P-42_1m", "share_of_atoms": 0.333, "formation_energy_eV_per_atom": -0.01, "lies_below_the_elements_reference": true, "structure_is_from": "the Materials Project"}], "energy_above_that_mixture_meV_per_atom": 60}, "measured": ["The measured enthalpy of formation is −0.0932 eV per atom, at 298 K, from earlier thermochemical measurements, taken here to be of the form with space group Fd-3m (assessed by Martin et al., Transactions of the Faraday Society, 1970).", "A measured enthalpy of formation is usually for about 298 K, and from the elements in their standard states. It includes zero-point motion and the heat that the compound and its elements take up from 0 K, which a calculated formation energy leaves out.", "Measured on Cr2Ta (C14, P63/mmc): density 11.2 g/cm³.", "Measured on TaCr2 (phase not stated): density 11.23 g/cm³ (X-ray density).", "Measured: formation enthalpy -27 kJ/mol, or -0.0933 eV/atom (cubic, 298 K).", "Measured: formation enthalpy -27 kJ/mol (cubic, 298 K).", "Measured on TaCr2 (P63/mmc): volume 14.11 Å³/atom (diffraction)."], "structure": {"origin_choice": 2, "cell": {"a": 6.893}, "sites": [["Ta", "8a", 0.125, 0.125, 0.125], ["Cr", "16d", 0.5, 0.5, 0.5]], "relaxed_in": "r²SCAN", "before_relaxation": {"source": "a calculated one from the Materials Project", "space_group": "Fd-3m", "origin_choice": 2, "cell": {"a": 6.898}, "sites": [["Ta", "8a", 0.125, 0.125, 0.125], ["Cr", "16d", 0.5, 0.5, 0.5]]}}, "notes_on_the_results": {"notes": ["Another structure of this formula, a measured one (COD 1527318) in space group P6_3/mmc, lies 12 meV per atom above the crystal.", "The relaxed crystal is itself among the listed phases, one from the Materials Project, and the Materials Project or the COD lists a sample in its space group.", "No lower state came from starting with parallel or opposed spins."]}, "run_times": {"relaxation_and_ground_state": ["r²SCAN single point, 19 runs: from 2 s (6 atoms, 7×7×7 k-mesh, light settings) to 2.6 min (12 atoms, 256 k-points, spin-polarised, light settings) on 4 vCPUs, summing to 10 min.", "r²SCAN relaxation, 2 runs: 9 s (6 atoms, 8×8×8 k-mesh, 3 steps) and 4.2 min (12 atoms, 192 k-points, spin-polarised, 9 steps) on 4 vCPUs (AMD EPYC).", "r²SCAN relaxation (12 atoms, 192 k-points, spin-polarised, 9 steps): 71 s on 16 vCPUs (AMD EPYC).", "r²SCAN single point with band energies (6 atoms, 8×8×8 k-mesh, bands at 108 k-points): 6 s on 4 vCPUs (AMD EPYC).", "r²SCAN single point with density of states (6 atoms, 6×6×6 k-mesh, 12×12×12 k-mesh for the density of states): 5 s on 4 vCPUs (AMD EPYC 9R45).", "r²SCAN+SOC single point with density of states (6 atoms, 6×6×6 k-mesh, 12×12×12 k-mesh for the density of states): 35 s on 4 vCPUs (AMD EPYC 9R45).", "Together these used 79 vCPU-minutes."]}}